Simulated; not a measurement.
{"formula": "Li2Pd(OH)6·2H2O", "space_group": "P2_1/c", "property": "band gap", "method": {"name": "HSE06, without phonons or spin–orbit coupling, but for the values that name the coupling", "program": "dft", "known_error": "We have no test on such crystals, and in our tests on nine compounds of Pd, Pt or Ir without moments, none an oxide, fluoride or chloride, HSE06 missed the measured gap by 0.3 eV on average, either way."}, "notes": ["If this gap lies between the filled and the empty d levels of Pd, excitations within that shell can absorb light far below it.", "Coordinates of k are in the reciprocal axes of the conventional cell."], "structure": {"cell": {"a": 5.887, "b": 10.23, "c": 5.875, "beta": 117.98}, "sites": [["Li", "4e", 0.3233, 0.061, 0.6549], ["Pd", "2a", 0, 0, 0], ["O", "4e", 0.0881, 0.1176, 0.7804], ["O", "4e", 0.2004, 0.1159, 0.3033], ["O", "4e", 0.3219, 0.6029, 0.6063], ["O", "4e", 0.3505, 0.6324, 0.1828], ["H", "4e", 0.0732, 0.6207, 0.8815], ["H", "4e", 0.1268, 0.2043, 0.2752], ["H", "4e", 0.288, 0.6934, 0.6361], ["H", "4e", 0.3542, 0.6253, 0.3552], ["H", "4e", 0.4694, 0.1333, 0.2938]], "relaxed_in": "r²SCAN+rVV10", "starting_structure": "a guess, made by putting other elements into another crystal's structure, and relaxing or resizing it with learned potentials"}, "values": {"band_gap_eV": 4.11, "gap_type": "indirect", "valence_top_at": "zone-boundary point k = (0, 0.5, 0.5)", "conduction_bottom_at": "zone-boundary point k = (0.5, 0, 0)", "least_direct_gap_eV": 4.2, "least_direct_gap_at": "zone-boundary point k = (0, 0.5, 0.5)", "band_gap_with_spin_orbit_eV": 4.11}, "ground_state": {"method": "r²SCAN+rVV10", "program": "dft", "energy_above_hull_meV_per_atom": 0, "band_gap_eV": 2.57, "magnetic_order": "none"}, "notes_on_the_results": {"notes": ["Spin–orbit coupling doesn't change the gap in r²SCAN on this structure, and so is taken not to change HSE06's."]}, "run_times": {"this_property": ["HSE06 single point with band energies (42 atoms, 32 k-points, bands at 1 k-point): 42 s on 16 vCPUs (Intel Xeon).", "r²SCAN single point (42 atoms, 32 k-points): 23 s on 4 vCPUs (Intel Xeon).", "r²SCAN single point (42 atoms, 132 k-points): 18 s on 16 vCPUs (Intel Xeon).", "r²SCAN single point with band energies, 2 runs (42 atoms, 32 k-points): 12 s (bands at 35 k-points) and 16 s (bands at 86 k-points) on 16 vCPUs (Intel Xeon).", "r²SCAN+SOC single point with band energies (42 atoms, 32 k-points, with a search for the band edges over many further k-points): 22 s on 16 vCPUs (Intel Xeon).", "Together these used 31 vCPU-minutes.", "Of these, the runs added for a study of the band edges with spin–orbit coupling (methods run: r²SCAN, r²SCAN+SOC) used 20 vCPU-minutes.", "A calculation may also rest on runs that weren't added for it."]}}